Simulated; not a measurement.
{"series": "Ions by the loss of F from SnH₄₋ₙFₙ, in the gas", "what_changes": "the number of H ligands that F replaces, n", "about": "These values are gathered from the members' own records, and the series may have further members that aren't given here. A pair of members is compared in the methods that have both. The methods disagree on it if two put it in opposite orders, each by more than any stated margin, and it's otherwise too close to tell if one is within that margin. Signs are counted likewise. A percentage is null where the mean size is within the margin. Agreement between methods doesn't show that they're right.", "quantities": [{"quantity": "the threshold at 0 K of dissociative attachment, with the electron on what is lost, in eV", "methods_and_checks": ["A threshold is the least energy that an electron has to bring for the parts at rest, with no barrier or resonance calculated, and a negative one means that the step gives out energy. Single points in PySCF, in a triple-zeta basis with diffuse functions (quadruple zeta for CCSD(T)), on ωB97X-D3(BJ) structures, with a shared spin–orbit shift and, unless the value is vertical, zero-point energy. A member may never have been made. Each ion has the lowest form that any start reached. Other isomers weren't searched for, and may lie lower. Thresholds of attachment aren't checked against measurements."], "members": [{"member": "e⁻ + SnH3F → SnH3 + F⁻", "ωB97M-V": 1.67, "PBE0-D3(BJ)": 1.65, "r²SCAN-D4": 1.68, "B2GP-PLYP-D3(BJ)": 1.64, "CCSD(T)": 1.71}, {"member": "e⁻ + SnH2F2 → SnH2F + F⁻", "ωB97M-V": 1.7, "PBE0-D3(BJ)": 1.67, "r²SCAN-D4": 1.7, "B2GP-PLYP-D3(BJ)": 1.67, "CCSD(T)": 1.78}, {"member": "e⁻ + SnF4 → SnF3 + F⁻", "ωB97M-V": 1.17, "PBE0-D3(BJ)": 1.15, "r²SCAN-D4": 1.17, "B2GP-PLYP-D3(BJ)": 1.14, "CCSD(T)": 1.33}], "agreement": {"margin": 0.05, "all methods": {"on_each_member's_sign": {"agree": 3, "disagree": 0}, "on_each_pair's_order": {"agree": 2, "disagree": 0, "too_close_to_tell": 1}}, "PBE0-D3(BJ) against ωB97M-V": {"on_each_member's_sign": {"agree": 3, "disagree": 0}, "on_each_pair's_order": {"agree": 2, "disagree": 0, "too_close_to_tell": 1}, "mean_difference": -0.0233, "mean_absolute_difference_as_percent_of_the_mean_size": 1.5, "mean_absolute_difference_in_changes_between_members_as_percent_of_their_mean_size": 1.9}, "r²SCAN-D4 against ωB97M-V": {"on_each_member's_sign": {"agree": 3, "disagree": 0}, "on_each_pair's_order": {"agree": 2, "disagree": 0, "too_close_to_tell": 1}, "mean_difference": 0.00333, "mean_absolute_difference_as_percent_of_the_mean_size": 0.2, "mean_absolute_difference_in_changes_between_members_as_percent_of_their_mean_size": 1.9}, "B2GP-PLYP-D3(BJ) against ωB97M-V": {"on_each_member's_sign": {"agree": 3, "disagree": 0}, "on_each_pair's_order": {"agree": 2, "disagree": 0, "too_close_to_tell": 1}, "mean_difference": -0.03, "mean_absolute_difference_as_percent_of_the_mean_size": 2.0, "mean_absolute_difference_in_changes_between_members_as_percent_of_their_mean_size": 0.0}, "CCSD(T) against ωB97M-V": {"on_each_member's_sign": {"agree": 3, "disagree": 0}, "on_each_pair's_order": {"agree": 2, "disagree": 0, "too_close_to_tell": 1}, "mean_difference": 0.0933, "mean_absolute_difference_as_percent_of_the_mean_size": 6.2, "mean_absolute_difference_in_changes_between_members_as_percent_of_their_mean_size": 22.6}}}, {"quantity": "the threshold at 0 K of dissociative ionisation, in eV", "methods_and_checks": ["A threshold is the least energy that an electron has to bring for the parts at rest, with no barrier or resonance calculated, and a negative one means that the step gives out energy. Single points in PySCF, in a triple-zeta basis with diffuse functions (quadruple zeta for CCSD(T)), on ωB97X-D3(BJ) structures, with a shared spin–orbit shift and, unless the value is vertical, zero-point energy. A member may never have been made. Each ion has the lowest form that any start reached. Other isomers weren't searched for, and may lie lower. The check that follows covers only the members that are marked as within it. On 16 measured thresholds of dissociative ionisation (of halomethanes, three hydrides and three carbonyls), ωB97M-V is off by a mean of 0.25 eV (2.1%), which passes the limit of 3% that was set beforehand, as do its trends."], "members": [{"member": "e⁻ + SnH3F → SnH3⁺ + F + 2 e⁻", "ωB97M-V": 12.57, "PBE0-D3(BJ)": 12.5, "r²SCAN-D4": 12.71, "B2GP-PLYP-D3(BJ)": 12.56, "CCSD(T)": 12.67}, {"member": "e⁻ + SnH2F2 → SnH2F⁺ + F + 2 e⁻", "ωB97M-V": 13.07, "PBE0-D3(BJ)": 12.98, "r²SCAN-D4": 13.16, "B2GP-PLYP-D3(BJ)": 13.07, "CCSD(T)": 13.17}, {"member": "e⁻ + SnF4 → SnF3⁺ + F + 2 e⁻", "ωB97M-V": 14.65, "PBE0-D3(BJ)": 14.53, "r²SCAN-D4": 14.67, "B2GP-PLYP-D3(BJ)": 14.66, "CCSD(T)": 14.77}], "agreement": {"margin": 0.05, "all methods": {"on_each_member's_sign": {"agree": 3, "disagree": 0}, "on_each_pair's_order": {"agree": 3, "disagree": 0}}, "PBE0-D3(BJ) against ωB97M-V": {"on_each_member's_sign": {"agree": 3, "disagree": 0}, "on_each_pair's_order": {"agree": 3, "disagree": 0}, "mean_difference": -0.0933, "mean_absolute_difference_as_percent_of_the_mean_size": 0.7, "mean_absolute_difference_in_changes_between_members_as_percent_of_their_mean_size": 2.4}, "r²SCAN-D4 against ωB97M-V": {"on_each_member's_sign": {"agree": 3, "disagree": 0}, "on_each_pair's_order": {"agree": 3, "disagree": 0}, "mean_difference": 0.0833, "mean_absolute_difference_as_percent_of_the_mean_size": 0.6, "mean_absolute_difference_in_changes_between_members_as_percent_of_their_mean_size": 5.8}, "B2GP-PLYP-D3(BJ) against ωB97M-V": {"on_each_member's_sign": {"agree": 3, "disagree": 0}, "on_each_pair's_order": {"agree": 3, "disagree": 0}, "mean_difference": 0.0, "mean_absolute_difference_as_percent_of_the_mean_size": 0.0, "mean_absolute_difference_in_changes_between_members_as_percent_of_their_mean_size": 1.0}, "CCSD(T) against ωB97M-V": {"on_each_member's_sign": {"agree": 3, "disagree": 0}, "on_each_pair's_order": {"agree": 3, "disagree": 0}, "mean_difference": 0.107, "mean_absolute_difference_as_percent_of_the_mean_size": 0.8, "mean_absolute_difference_in_changes_between_members_as_percent_of_their_mean_size": 1.0}}}, {"quantity": "the threshold at 0 K of dissociative attachment, with the electron on what remains, in eV", "methods_and_checks": ["A threshold is the least energy that an electron has to bring for the parts at rest, with no barrier or resonance calculated, and a negative one means that the step gives out energy. Single points in PySCF, in a triple-zeta basis with diffuse functions (quadruple zeta for CCSD(T)), on ωB97X-D3(BJ) structures, with a shared spin–orbit shift and, unless the value is vertical, zero-point energy. A member may never have been made. Each ion has the lowest form that any start reached. Other isomers weren't searched for, and may lie lower. Thresholds of attachment aren't checked against measurements."], "members": [{"member": "e⁻ + SnH3F → SnH3⁻ + F", "ωB97M-V": 3.15, "PBE0-D3(BJ)": 3.04, "r²SCAN-D4": 3.12, "B2GP-PLYP-D3(BJ)": 3.18, "CCSD(T)": 3.16}, {"member": "e⁻ + SnH2F2 → SnH2F⁻ + F", "ωB97M-V": 2.68, "PBE0-D3(BJ)": 2.6, "r²SCAN-D4": 2.71, "B2GP-PLYP-D3(BJ)": 2.69, "CCSD(T)": 2.75}, {"member": "e⁻ + SnF4 → SnF3⁻ + F", "ωB97M-V": 0.37, "PBE0-D3(BJ)": 0.34, "r²SCAN-D4": 0.49, "B2GP-PLYP-D3(BJ)": 0.31, "CCSD(T)": 0.5}], "agreement": {"margin": 0.05, "all methods": {"on_each_member's_sign": {"agree": 3, "disagree": 0}, "on_each_pair's_order": {"agree": 3, "disagree": 0}}, "PBE0-D3(BJ) against ωB97M-V": {"on_each_member's_sign": {"agree": 3, "disagree": 0}, "on_each_pair's_order": {"agree": 3, "disagree": 0}, "mean_difference": -0.0733, "mean_absolute_difference_as_percent_of_the_mean_size": 3.5, "mean_absolute_difference_in_changes_between_members_as_percent_of_their_mean_size": 2.9}, "r²SCAN-D4 against ωB97M-V": {"on_each_member's_sign": {"agree": 3, "disagree": 0}, "on_each_pair's_order": {"agree": 3, "disagree": 0}, "mean_difference": 0.04, "mean_absolute_difference_as_percent_of_the_mean_size": 2.9, "mean_absolute_difference_in_changes_between_members_as_percent_of_their_mean_size": 5.4}, "B2GP-PLYP-D3(BJ) against ωB97M-V": {"on_each_member's_sign": {"agree": 3, "disagree": 0}, "on_each_pair's_order": {"agree": 3, "disagree": 0}, "mean_difference": -0.00667, "mean_absolute_difference_as_percent_of_the_mean_size": 1.6, "mean_absolute_difference_in_changes_between_members_as_percent_of_their_mean_size": 3.2}, "CCSD(T) against ωB97M-V": {"on_each_member's_sign": {"agree": 3, "disagree": 0}, "on_each_pair's_order": {"agree": 3, "disagree": 0}, "mean_difference": 0.07, "mean_absolute_difference_as_percent_of_the_mean_size": 3.4, "mean_absolute_difference_in_changes_between_members_as_percent_of_their_mean_size": 4.3}}}]}